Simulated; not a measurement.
{"formula": "Cu3SbSe3", "space_group": "Pnma", "property": "point defect", "of": {"defect": "interstitial Se"}, "method": {"name": "r²SCAN supercell at one k-point, searched from several starting structures in PBEsol, corrected for its size, and set against HSE06's band edges", "program": "VASP 6.6.1, with our DFT code for the band edges and the permittivity, and pydefect 0.10.1 for the correction"}, "notes": ["The remaining notes are on the crystal's structure and ground state.", "r²SCAN puts Cu's and Ag's filled d levels too high, so such a compound's gap is typically 0.6 to 1.1 eV too narrow, and can close."], "structure": {"cell": {"a": 8.017, "b": 10.604, "c": 6.829}, "sites": [["Cu", "4c", 0.209, 0.25, 0.0532], ["Cu", "8d", 0.1034, 0.0508, 0.2269], ["Sb", "4c", 0.2472, 0.25, 0.6165], ["Se", "4c", 0.0089, 0.25, 0.3555], ["Se", "8d", 0.1576, 0.0598, 0.8449]], "relaxed_in": "r²SCAN", "starting_structure": "a measured one from the Crystallography Open Database"}, "values": {"host_band_gap_eV": 1.32, "stable_charges": [0, -1, -2], "transition_levels": [{"charges": "0/-1", "above_valence_band_eV": 0.92, "below_conduction_band_eV": 0.39}, {"charges": "-1/-2", "above_valence_band_eV": 1.15, "below_conduction_band_eV": 0.17}], "formation_energy_with_fermi_level_at_valence_band_top_eV": {"+2": 2.63, "+1": 1.99, "0": 1.76, "-1": 2.69, "-2": 3.84}, "formation_energy_with_fermi_level_in_mid_gap_eV": 1.76, "growth_for_these_energies": {"favours_the_defect": "most", "chemical_potentials_from_elements_at_0_K_eV": {"Se": -0.48}, "in_equilibrium_with": ["the phases into which the crystal would decompose, in its place", "elemental Cu", "solid Cu₃Se₂ from the Materials Project"]}, "unpaired_electrons": {"0": 0, "-1": 1, "-2": 0}, "capture_of_a_carrier": {"charge_before": -1, "captures": "hole", "zero_phonon_line_eV": 0.92, "relaxation_energy_eV": null, "mean_phonon_energy_meV": null, "huang_rhys_factor": null, "classical_barrier_to_nonradiative_capture_eV": null, "emission_peak_if_radiative_eV": null, "emission_width_at_300_K_eV": null}}, "ground_state": {"method": "r²SCAN", "program": "our DFT code", "energy_above_hull_meV_per_atom": 31, "magnetic_order": "none"}, "notes_on_the_results": {"notes": ["Charges from +2 to −2 were calculated, in a supercell of 56 atoms whose images lie 10.5 Å apart. There, at one mean-value k-point, away from Γ, VASP relaxed a range of defect structures with PBEsol, and then, with r²SCAN, the best at each charge that the defect held. A relaxation stops, often at its first step in the second functional, once it is predicted to gain under 4 meV more in the first or 8 meV in the second, and that gain is counted. One that runs out of steps may have up to 50 meV left. The size correction (after Kumagai and Oba) uses a static permittivity of 12.2 to 18.9 by axis.", "Aligned by the mean electrostatic potential, HSE06's valence-band top lies 0.57 eV below r²SCAN's, and its conduction-band bottom 0.02 eV above r²SCAN's, whose gap is 0.73 eV with the supercell's settings. These values leave out spin–orbit coupling, which narrows the ground state's gap by 0.03 eV. Unless it is said below, a deep level stays put while those edges move, so its depth changes by that edge's shift.", "No positive state was found to be stable in the gap (though the crossing (+1/0) lies only 0.23 eV inside the valence band).", "At a charge of −2, it has 2 Sb at 2.57 to 2.82 Å, 2 Cu at 2.63 to 2.65 Å and 1 Se at 3.11 Å, and one Sb atom has moved 1.3 Å away from it. At a charge of −1, with one unpaired electron and 48% of the atoms' spin on one Cu and one Se, it has 2 Cu at 2.42 to 2.75 Å and 1 Sb at 2.52 Å, and one Sb atom has moved 1.4 Å away from it. At a charge of 0, it has 1 Se at 2.46 Å, 2 Cu at 2.54 to 2.63 Å and 1 Sb at 2.58 Å, and one Cu atom has moved 0.9 Å away from it.", "These energies put the crystal 31 meV per atom above its competing phases of other formulas, so it is taken as level with them, which narrows the chemical potentials' range or fixes them. From its element at 0 K, whatever else that would form, it costs 0.48 eV less.", "At a charge of −1 the defect can capture a hole from the valence-band top, which frees 0.92 eV. The energy that the atoms then give to phonons is uncertain, since before they move the captured carrier may lie partly in a band, so it isn't given, and nor is what follows from it. Any error in HSE06's gap passes into these energies.", "At a charge of −2 at least one starting structure didn't settle, or rearranged the whole cell, and is left out. That near the conduction-band bottom, and at so high a charge, (−1/−2) may not lie in the gap at all, given the error of the correction for the cell's size. Its structures include those of a second search, for the crystal's doping limits, which chooses its own starting structures and charges. That search found the best at a charge of −1. Each of those new best structures, as PBEsol had it, was also relaxed at the charges beside its own, which gave no clearly lower state in which the defect holds its charge. Such a structure was kept in place of the first search's only if r²SCAN put it over 0.05 eV lower, both with and without the size correction and the band edges' moves. As a check on the capture, its final charge was relaxed in r²SCAN from the initial charge's structure. It ended in another structure, 0.34 eV above the state that is counted.", "At a charge of +2 and +1, where it isn't stable, the last carriers may be the band's own, which only so small a cell holds near the defect. The charge −1 is stable by only 0.11 eV, which is within this method's error, so it may not be stable at all. Each charge's spin was chosen at a k-point that splits degenerate levels, and in PBEsol unless another came close there, so a higher one may be the true one. Only its likeliest places were calculated, so a lower one may have been missed. Only the nearest neighbours are listed, so longer bonds may be left out."], "on_the_method": {"known_error": "This sort of defect wasn't checked systematically, but donors' levels deeper than 0.1 eV were 0.4 eV from measured ones on average, and anion vacancies' 0.6 eV; formation energies were 0.5 eV off for Schottky and Frenkel pairs, nearly all in halides, and a like calculation of neutral oxygen vacancies was 0.8 eV off."}}, "run_times": {"this_property": ["Our DFT code, HSE06 single point with band energies (28 atoms, 36 k-points, bands at 4 k-points): 9.9 min on 32 vCPUs (AMD EPYC).", "Our DFT code, r²SCAN single point with band energies (28 atoms, 54 k-points, bands at 4 k-points): 16 s on 16 vCPUs (AMD EPYC).", "Our DFT code, r²SCAN DFPT Γ-point phonons, permittivity and Born charges with their ground state (28 atoms, 54 k-points, further k-points of its own for the field's response): 7.7 min on 16 vCPUs (AMD EPYC).", "pydefect, finite-size charge corrections, 20 runs: 2 to 4 s each on 4 vCPUs, summing to 47 s.", "A calculation may also rest on runs that weren't added for it.", "Its runs, timed or not, include those on the perfect crystal, and any on an element, but not those behind its hull of competing phases."]}}